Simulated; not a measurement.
{"step": "Zn(C2H5)2* → Zn(C2H5)* + C2H5*", "covered_by": "C2H5*, 5 in the cell, or 4.9 a nm²", "face": "Ru(0001)", "about": "Part of a network of reactions for the thermal atomic layer deposition of Ru on itself. The slab was cut from the crystal at rev-vdW-DF2's lattice (a = 2.711, c = 4.276 Å), and is 6.4 Å thick, with its lowest 50% of atoms held. In rev-vdW-DF2's tests of this slab with Cl, CO and an adatom, a finer k-mesh than the energies' moved an energy of adsorption by up to 0.01 eV (0.5%), a wider cell (where the site was the same) by 0.01 eV (0.6%), and more held layers by 0.07 eV (3.3%), where the percentages are of those energies' mean size.", "method": "Plane-wave PAW DFT in our DFT code. rev-vdW-DF2 made the structures and vibrations, from starts that learned potentials proposed, and r²SCAN+rVV10, optB88-vdW and RPBE are single points on those structures. optB88-vdW is close kin to rev-vdW-DF2, so their agreement shows little. RPBE has no dispersion, so it binds large fragments too weakly, to the slab and to each other. A star marks what is adsorbed. Energies are electronic, with no zero-point energy unless they say so. PET-MAD ran with D3 dispersion. The slab is Ru64, with its lowest 32 atoms held, in a cell of 1.02 nm² by 25 Å, with a dipole correction. Its k-mesh is 2×2 shifted for structures and 3×3 shifted for energies, which are extrapolated from a Gaussian smearing of 0.2 eV. Each energy had a search for lower electronic states. rev-vdW-DF2's also tested for a magnet, and the other methods have spin only where it found one. In a bond or a structure the slab's atoms are marked (s) and the layer's (l), and z is from the slab's highest atom under the layer alone. Atoms count as bonded within 1.22 times the sum of their covalent radii plus 0.1 Å, and hollows of different stacking aren't told apart. Wavenumbers are with the slab held still, so by the reduced mass the stretch of a bond to one of its atoms is too low, by up to about half where that atom is much the lighter. The layer is held still too, so the stretch of a heavy atom's bond to one of its light atoms can be several times too low. The layer's copies are spectators, and whatever the equation names is added to them. Every structure has that same count, which stay whole on the slab but are arranged anew, and its energy is taken against the layer alone, as its own search arranged it, which needn't be the lowest way. What is added can squeeze the spectators into the rest of a small cell, which can cost more than on a wide face at this coverage. Only a metal atom that is added, bare or in a complex, may bond to spectators, and not if one of its ligands is their like. Any other bond to one counts as another species, and so as another step. Whether such a layer would form, or last at a process's temperature, isn't tested here. Each reactant and product is at its lowest found, in a cell of its own with the whole layer. But Zn(C2H5)2* was sought by landing the free molecule, so a lower form may lie behind a barrier. A path may pass through such a form, and the values still count from the given one.", "the_layer_alone_in_rev-vdW-DF2": {"copies_by_their_bonds": {"C to 3 Ru; H to 1 Ru": 2, "C to 2 Ru": 1, "C to 3 Ru; H to 1 Ru (×2)": 1, "C to 1 Ru": 1}}, "search": "The learned potential PET-MAD began 18 scans and 40 guesses with the bonds half made, tried tops in 96 further arrangements of the spectators, and refined the lowest. DFT tried 4 of its lowest paths, and a lower one may exist. Moves between sites, of the spectators too, are taken to be faster than the step.", "known_errors": ["Against 15 barriers of small molecules on Ru, Rh, Ir and NiAl, derived from measurements (three are those of functionals that match molecular beams, one of them RPBE), the mean absolute error was 0.41 eV (46% of the mean size) in rev-vdW-DF2, 0.50 (55%) in r²SCAN+rVV10, 0.35 (39%) in optB88-vdW and 0.16 (18%) in RPBE. On average rev-vdW-DF2 put the 7 from the gas 0.56 eV (77%) too low, the 5 splittings on the surface 0.29 eV (31%) too low and the 3 recombinations 0.28 eV (22%) too high. In rev-vdW-DF2, 29 differences between them of over 0.2 eV (0.87 on average) were 58% off, and 86% had the right sign. So rev-vdW-DF2 missed our pass mark (0.2 eV and 25%, with differences under 50% off and 85% right in sign). RPBE met it. Trends between faces are barely tested. No measured case had a halogen, a precursor or a large ligand, or was on Mo or a silicide.", "In all 26 whole reactions that were checked against tabulated enthalpies (of metal halides, carbonyls and RuO₄), all four methods put the way from the gaseous precursor to the film too far uphill, by a mean 1.6 to 1.9 eV a molecule (47% to 57% of the mean size). Their spread doesn't show this error, and how it's shared among the steps is unknown.", "That check is of clean faces. Among spectators only two values were checked, water's binding among O on Ru and CO's barrier to burning among O on Rh (with 0.44 of a layer, against the measured 0.5), and the mean absolute error was 0.18 eV (20% of the mean size) in rev-vdW-DF2, 0.33 (37%) in r²SCAN+rVV10, 0.18 (21%) in optB88-vdW and 0.27 (30%) in RPBE. These are too few for a pass.", "A lower arrangement may exist. A fragment that is no step's reactant has seldom had such a start.", "Of 161 random states and tops on covered faces, a search twice as long from another seed found one lower by over 0.1 eV for 29 (18%), by 1.12 eV at most, and only a higher one for 25. It found one for 1 of the 2 that had none.", "In 14 random cases with no spin in the narrower cells, VASP's r²SCAN+rVV10 gave the saddles' heights over their two ends within 0.008 eV of this program's on average (1.0% of their mean size), and 0.04 eV at worst."], "outcome": "On the lowest proposed path DFT found no saddle, and its start relaxed straight to the products. The top is no stationary point: DFT relaxed it with its reacting coordinates held where PET-MAD's path was highest, and with springs on any other bond within the adsorbate that was about to part.", "top_above_the_reactants_eV": {"covered": {"rev-vdW-DF2": 0.15, "r²SCAN+rVV10": 0.14, "optB88-vdW": 0.11, "RPBE": 0.23, "range": "0.12 eV, 76% of their mean size (0.04 eV without RPBE)"}}, "top_above_the_free_molecule_eV": {"covered": {"rev-vdW-DF2": -0.85, "r²SCAN+rVV10": -1.2, "optB88-vdW": -1.0, "RPBE": 1.12, "range": "2.32 eV, 223% of their mean size (0.35 eV without RPBE)", "signs": "differ, but only by RPBE's"}, "clean": {"rev-vdW-DF2": -1.21, "r²SCAN+rVV10": -1.6, "optB88-vdW": -1.26, "RPBE": 0.18}}, "entrance": "PET-MAD pressed the molecule through the layer onto the slab and lifted it off in several ways, and DFT relaxed only the highest point of the lowest one or two, with the height of its centre held and springs that keep its bonds from stretching far, which can raise it. A point whose layer then moved by over 0.8 Å is passed over, so the easiest way in may be lower. It lay 3.7 Å from the slab, and at -0.21 eV against the free molecule in rev-vdW-DF2. So no clear barrier over the gas was seen, but the potential may hide one further in. The layer moved by up to 0.7 Å in that relaxation, so a point further in may lie higher.", "rates": {"about": "By transition-state theory, at kT/h over the highest in free energy of the top and the two sides, with no tunnelling, diffusion or count of equivalent paths. Where two fragments meet, a constant is per site, and is to be multiplied by both coverages. The adsorbate's atoms vibrate harmonically on a rigid slab, with imaginary modes and those under 50 cm⁻¹ raised to that, which understates the entropy of what is loosely bound. They leave out the layer's own vibrations and the entropy of its arrangements. The products apart have no energy here, so no rise to them is counted.", "°C": [200, 300, 400], "forward": {"rev-vdW-DF2_zero_point_change_to_the_top_eV": -0.03, "rev-vdW-DF2_prefactor_over_the_top_at_300_°C_per_s": "2.9e+12", "log10_rate_constant_per_s": {"rev-vdW-DF2": [11.2, 11.4, 11.6], "r²SCAN+rVV10": [11.3, 11.5, 11.6], "optB88-vdW": [11.7, 11.8, 11.9], "RPBE": [10.3, 10.7, 11.0], "range": [1.4, 1.1, 0.9], "range_without_RPBE": [0.5, 0.4, 0.3]}}, "from_the_gas": {"about": "Of an ideal gas that is trapped at every collision, and then either leaves or takes this step, on 15 sites a nm². It assumes a free way to where the path begins, which may be a ready hole in the layer, so the real chance may be orders of magnitude lower.", "collisions_per_site_and_s_at_10_Pa": [7300.0, 6600.0, 6100.0], "log10_chance_per_collision_if_the_way_in_is_free": {"rev-vdW-DF2": [0.0, 0.0, 0.0], "r²SCAN+rVV10": [0.0, 0.0, 0.0], "optB88-vdW": [0.0, 0.0, 0.0], "RPBE": [-17.3, -15.1, -13.6], "range": [17.3, 15.1, 13.6], "range_without_RPBE": [0.0, 0.0, 0.0]}}}, "in_rev-vdW-DF2": {"apart": {"Zn(C2H5)2*": "Zn to 2 Ru", "C2H5*": "C to 1 Ru"}, "along_the_path": {"top": {"eV_against_the_top_on_the_structures_mesh": 0.0, "parting_Zn1–C2_Å": 2.32, "bonded": "Zn to 3 Ru; C to 1 Ru"}, "after": {"eV_against_the_top_on_the_structures_mesh": -0.63, "parting_Zn1–C2_Å": 4.22, "bonded": "Zn to 3 Ru; C to 3 Ru; H to 1 Ru (×2)"}}, "at_the_top": {"bonds_to_the_slab_Å": {"Zn1–Ru(s)": [2.54, 2.56, 3.02], "C2–Ru(s)": [2.32]}, "own_bonds_Å": {"Zn1–C2": 2.32, "C2–C5": 1.55, "Zn1–C9": 2.0, "C9–C12": 1.53}, "bader_charge_e": -0.1, "bader_charges_e": {"Zn1": 0.57, "C2": -0.29, "C5": 0.02, "C9": -0.26, "C12": 0.04}, "work_function_eV": {"the_layer_alone": 3.69, "with_it": 3.85}, "wavenumbers_cm-1": "82i 56 76 86 92 105 118 143 158 216 226 241 257 331 463 503 594 867 899 901 930 958 997 1117 1132 1201 1215 1296 1348 1359 1396 1426 1433 1441 1451 2642 2847 2903 2906 2914 2957 2972 2981 2994 3016", "to_the_nearest_spectators_Å": ["H3–H(l) 2.02", "H3–H(l) 2.04", "H11–H(l) 2.38"], "structure_Å": "Zn1 0.00 0.00 2.11; C2 0.52 2.26 2.19; H3 1.19 3.05 1.76; H4 -0.47 2.76 2.30; C5 1.11 2.04 3.60; H6 0.41 1.54 4.28; H7 1.35 3.02 4.06; H8 2.04 1.46 3.59; C9 -0.02 -1.18 3.72; H10 1.04 -1.21 4.04; H11 -0.23 -2.18 3.29; C12 -0.94 -0.93 4.91; H13 -2.00 -0.95 4.63; H14 -0.75 0.05 5.39; H15 -0.80 -1.70 5.70; Ru(s) -0.87 -1.00 -0.08; Ru(s) 1.88 -0.97 -0.05; Ru(s) 0.49 1.39 0.03; H(l) 3.00 3.80 2.27; H(l) 0.60 4.87 2.44; H(l) 1.02 -3.57 1.82"}}, "notes": ["The clean face's top is no saddle.", "In RPBE the reactant lies above the free molecule at this structure, so barriers and rates from that state mean little there."], "doubts": ["Some of these results are doubtful; see the notes after them."], "notes_on_the_results": {"doubts": ["In rev-vdW-DF2 2 of 7 starts of Zn(C2H5)2* didn't stay as they were. The lowest of those became Zn(C2H5)* + C2H5*, 0.50 eV below the given state, which may be short-lived."]}, "run_times": ["a search for a fragment's layers with the learned potential PET-MAD (141 atoms): 2,943 s on 16 vCPUs (AMD EPYC).", "anneals by molecular dynamics, and relaxations with a learned potential, and not DFT (99 atoms): 108 s on one shared H100.", "relaxations with a learned potential, and not DFT (99 atoms): 2 s on one shared H100.", "rev-vdW-DF2 relaxation of a slab in our DFT code, 5 runs (99 atoms): 84 to 259 s each on 16 vCPUs (AMD EPYC).", "rev-vdW-DF2 single point on a slab in our DFT code, with a search for lower electronic states, 3 runs (99 to 114 atoms): 53 to 640 s each on 16 vCPUs (AMD EPYC, Intel Xeon).", "a search for a fragment's poses with the learned potential PET-MAD (79 atoms): 1,328 s on 16 vCPUs (AMD EPYC).", "a search for a step's saddles with the learned potential PET-MAD, 2 runs (79 to 114 atoms): 1,539 to 2,260 s each on 16 vCPUs (Intel Xeon).", "a search for a fragment's poses among spectators with the learned potential PET-MAD (114 atoms): 1,230 s on 16 vCPUs (Intel Xeon).", "rev-vdW-DF2 search for a saddle and its ends in our DFT code, with the learned potential PET-MAD choosing the steps (114 atoms): 1,557 s on 16 vCPUs (AMD EPYC).", "r²SCAN+rVV10 single point on a slab in our DFT code, with a search for lower electronic states, 2 runs (99 to 114 atoms): 129 to 162 s each on 16 vCPUs (AMD EPYC).", "optB88-vdW single point on a slab in our DFT code, with a search for lower electronic states, 2 runs (99 to 114 atoms): 46 to 70 s each on 16 vCPUs (AMD EPYC).", "RPBE single point on a slab in our DFT code, with a search for lower electronic states, 2 runs (99 to 114 atoms): 39 to 56 s each on 16 vCPUs (AMD EPYC).", "rev-vdW-DF2 force constants of an adsorbate by finite differences in our DFT code, 3 runs (114 atoms): 451 to 685 s each on 16 vCPUs (AMD EPYC, Intel Xeon)."]}